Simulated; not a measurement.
{"formula": "PuH2Br", "space_group": "R-3m", "property": "band gap", "method": {"name": "HSE06, without phonons or spin–orbit coupling", "program": "dft", "known_error": "We have no test on such magnets, and in our tests on four magnetic dioxides of actinides HSE06 missed the measured gap by 0.3 eV on average."}, "notes": ["Whether the gap is direct is judged in the zone of the magnetic cell, which is twice as large as the crystal's primitive cell and folds its bands.", "Spin–orbit coupling, which is left out, splits the 5f bands of plutonium, and may change this gap markedly.", "The remaining notes are on the crystal's structure and ground state.", "A partly filled 5f shell has several states in r²SCAN, and a calculation can end in one that is up to 0.1 eV per atom above the lowest, with another gap and another ranking of the magnetic orders.", "r²SCAN puts the filled 5f levels of plutonium too high and the empty ones too low, so the real gap may be much wider than r²SCAN's.", "r²SCAN+rVV10 can choose the wrong magnetic order, or give one to a crystal that really has none."], "caution": "The crystal's structure or ground state is in some doubt; see the notes after the results.", "structure": {"cell": {"a": 3.842, "c": 31.096}, "sites": [["Pu", "6c", 0, 0, 0.1141], ["H", "6c", 0, 0, 0.1877], ["H", "6c", 0, 0, 0.4544], ["Br", "6c", 0, 0, 0.283]], "relaxed_in": "r²SCAN+rVV10", "starting_structure": "a calculated one, made by putting other elements into a structure from the Materials Project or the Crystallography Open Database and relaxing it with the learned potential PET-OMat"}, "values": {"band_gap_eV": 3.15, "gap_type": "indirect", "least_direct_gap_eV": 3.22, "band_gap_with_spin_orbit_eV": null}, "ground_state": {"method": "r²SCAN+rVV10", "program": "dft", "energy_above_hull_meV_per_atom": 0, "band_gap_eV": 0.88, "band_gap_with_spin_orbit_eV": 0.55, "magnetic_order": "antiferromagnetic"}, "notes_on_the_results": {"notes": ["HSE06 with spin–orbit coupling isn't set up here for magnets. The change that the coupling makes in r²SCAN+rVV10 would leave a gap of 2.82 eV, but what it does to this partly filled shell there needn't hold in HSE06.", "The remaining notes are on the crystal's structure and ground state.", "The ground state's moments on plutonium are the spins alone, without the orbital moments that spin–orbit coupling brings. The real moments on plutonium, and their order, may be quite different, or they may vanish.", "In its magnetic order, a distortion shifts atoms by up to 0.01 Å, which is averaged out in the structure that is given.", "A run with spin–orbit coupling can settle in several states, so it was started both afresh and from the saved density of a run without the coupling. The start from the density gives the values with the coupling, since it ended 79 meV per Pu atom below the fresh start, which had a gap of 0.38 eV. These starts can't rule out a still lower state. Each run that read the density was on the DFT code, and its time includes a repeat of the run that saved it."]}, "run_times": {"this_property": ["HSE06 single point with band energies, 2 runs (16 atoms, 30 k-points, bands at 7 k-points, spin-polarised): 5.2 min each on 16 vCPUs (Intel Xeon).", "PBEsol+U single point, 2 runs (16 atoms, 12 k-points, spin-polarised): 20 to 31 s each on 4 vCPUs (Intel Xeon).", "PBEsol+U search for the lowest filling of the orbitals (16 atoms, 12 k-points, spin-polarised, light settings): 2.3 min on 4 vCPUs (Intel Xeon).", "Together these used 3.0 vCPU-hours."]}}